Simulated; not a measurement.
{"defect": "a vacancy of P", "place": "5.2 Å into the InP from interface 1, the (001) interface of In₀.₅Ga₀.₅As under InP", "stack": "In₀.₅Ga₀.₅As on InP(001)", "series": ["the P vacancy in a stack of In₀.₅Ga₀.₅As on InP(001), by its depth at interface 1, the (001) interface of In₀.₅Ga₀.₅As under InP"], "model": "The clean cell has 192 atoms and is 11.8 × 11.8 Å in the plane. It repeats 19 Å of In₀.₅Ga₀.₅As and 16 Å of InP, with no vacuum. The cell is a coherent (001) superlattice of 19 Å of In₀.₅Ga₀.₅As and 16 Å of InP, with InP's r²SCAN lattice constant in the plane (a = 5.907 Å). The In₀.₅Ga₀.₅As is stretched by 0.3%. An alloy is ordered, so that each site's four neighbours have their sublattice's mean composition, and its band edges differ somewhat from a random one's. Both interfaces have In–As bonds. It was built from the ideal lattices, and r²SCAN relaxed its atoms and its period.", "method": "Plane-wave PAW DFT in our DFT code, with waves that fade out about a cutoff of 510 eV and end at 561, the one k-point (¼, ¼, ¼) and 0.01 eV of Gaussian smearing. The meta-GGA r²SCAN and the screened hybrid HSE06 each relaxed all the atoms, at a fixed lattice. The learned potential PET-MAD, which knows no charge, relaxed 70 starts near this site and proposed 24 forms. Rough neutral single points, and then the relaxed states' orbitals, suggested which charges could be stable with the Fermi level between about -0.5 and 1.2 eV on HSE06's scale below. No charge past ±4 was tried, nor past ±2 in a cell that differs from the clean one only by an O atom or an added H. r²SCAN relaxed the likeliest forms, and some that were built by rule, with the charge +3, +2, +1, 0, −1, −2, −3 or −4. In each charge that it held, it also relaxed any new form among the lowest two that another learned potential found from those forms and 32 or more distortions. That search had two rounds, whose starts and forms are counted together, repeats included. The second had more and other distortions, and handed up to twice as many forms to r²SCAN. HSE06 relaxed the lowest of them and further starts, with the charge +3, +2, +1, 0, −1, −2 or −3. Each charge's lowest state was then solved again, in every functional, with a free spin and a search for lower electronic states. A charge counts only if it stays at the defect. Its periodic images are removed by this study's own solution of Komsa and Pasquarello's model, with a Gaussian charge and a fitted dipole between layers of calculated permittivity, lined up at the far atoms. As a check, HSE06 relaxed each state again in a cell of twice the area, without that search. A layer's band edges are calculated apart, in the same functional on a k-mesh, and lined up by the potential at its inner atoms. They are the bulk material's, and lack a thin layer's confinement, though a monolayer's are those of the lone sheet. A crystal's have r²SCAN's shift from spin–orbit coupling, which nothing else has, and a glass's lie in the tails of its bands. No energy has vibrations or temperature.", "known_errors": "Against 10 measured levels of dangling bonds at Si and SiC under SiO₂, HSE06 was 0.58 eV off on average (28% of the gap). That failed our check, as it did no better between like cases than predicting no change. On Si its +1/0 levels were on average 0.31 eV too low (28%), and its 0/−1 levels 0.13 eV too high (12%). On SiC those of a C adatom over a second-layer C, which may not be the measured centre, were 2.01 eV too high (62%). Against 46 measured levels of main-group defects in bulk crystals, placed in the middle of such stacks' channels, HSE06 gave a value for 43, and was 0.13 eV off on average (7% of the gap). That missed our marks, but beat predicting no change between like cases. Against 24 measured levels of transition metals placed likewise, HSE06 was 0.18 eV off on average (13% of the gap). That passed our check. Against 7 measured valence offsets of heterojunctions, HSE06 was 0.12 eV off on average (23% of their size). That missed our marks, but beat predicting no change between like cases. HSE06's isotropic hyperfine couplings were a median of 22% from 9 measured ones. That missed our marks, but beat predicting no change between like cases. This stack's HSE06 barrier for holes from In₀.₅Ga₀.₅As into InP, as a mean over its interfaces, is 0.11 eV (33%) over the median of 3 laboratories' measurements. A 4×4 k-mesh moved r²SCAN's formation energies of seven defects by up to 0.03 eV (about 1%) in a stack on Si that is 12 Å wide, and a Si vacancy's by 0.18 eV (about 5%) in one of 11 Å. The search for forms had one round unless the method says two, and it can miss a lower one, above all in a glass. After one round, a harder search put some charge over 0.1 eV lower in r²SCAN in 18 of 70 random defects, by 0.55 eV on average (19% of those formation energies) and up to 1.3. After two, a third round did so in 8 of 50 others, by 0.47 eV on average (23% of those formation energies) and up to 1.0. A state with fewer than two unpaired electrons had our DFT code's light search for lower electronic states, and its standard one lowered none of 180 such states. In 139 defects, VASP's r²SCAN levels on the same structures differed by 0.02 eV on average (0.8% of the first layer's HSE06 gap).", "notes": ["At a level outside the gap of In₀.₅Ga₀.₅As, one of the two charges would in time give its carrier to those bands. It stays at the defect here, since this thin cell's gap is wider or its own atoms hold it."], "conventions": "Edges, levels and orbitals count from each functional's own valence edge of In₀.₅Ga₀.₅As, where that layer comes nearest to the defect. A formation energy has the Fermi level there, and exchanges atoms with black P. A solid element has its r²SCAN structure, a dense k-mesh, and no spin unless it's Cr, Mn, Fe, Co or Ni. Atoms keep their numbers in the clean stack. The near atoms' places count from the defect's centre, with z across the layers. Each is at its periodic image nearest that, so a bond may cross the cell's edge. An IAO charge is an atom's charge in our DFT code's intrinsic atomic orbitals. A distortion includes any shift of whole layers against each other, which so small a cell can exaggerate.", "the_site_in_the_clean_stack_in_HSE06": {"atoms": [{"atom": "P130", "bonds_angstrom": ["In 2.551", "In 2.556", "In 2.558", "In 2.558"], "bond_angles_degrees": [109.0, 109.0, 109.5, 109.7, 109.8, 109.8], "iao_charge": -0.32}], "distances_between_its_neighbours_angstrom": [4.16, 4.16, 4.18, 4.18, 4.18, 4.19]}, "band_edges_eV": {"HSE06": {"In₀.₅Ga₀.₅As": {"valence": 0.0, "conduction": 0.51}, "InP": {"valence": -0.46, "conduction": 0.86}}, "HISS": {"In₀.₅Ga₀.₅As": {"valence": 0.0, "conduction": 0.83}, "InP": {"valence": -0.5, "conduction": 1.2}}, "TASK": {"In₀.₅Ga₀.₅As": {"valence": 0.0, "conduction": 0.82}, "InP": {"valence": -0.47, "conduction": 1.32}}, "r²SCAN": {"In₀.₅Ga₀.₅As": {"valence": 0.0, "conduction": 0.19}, "InP": {"valence": -0.42, "conduction": 0.58}}, "G₀W₀ from HSE06, in the bulk crystal, on HSE06's scale, with no like correction to the defect's levels": {"known_error": "G₀W₀'s edges aren't shown to be better than the hybrids'. It has no vertex terms or vibrations, its gap of Si is 1.41 eV, or 26% over the 1.12 measured at room temperature, and a start from r²SCAN made seven crystals' gaps 6 to 15% narrower.", "In₀.₅Ga₀.₅As": {"valence": -0.54, "conduction": 0.13}, "InP": {"valence": -1.03, "conduction": 0.44}}}, "lowest held charges as the Fermi level rises through the gap of In₀.₅Ga₀.₅As": {"HSE06": ["+1"], "HISS": ["+1", "−1"], "TASK": ["+1", "−1"], "r²SCAN": ["+1"]}, "charge_transition_levels": [{"charges": "+3/+2", "eV": {"HSE06": -0.04, "HISS": 0.1, "TASK": -0.24, "r²SCAN": -0.31}, "against In₀.₅Ga₀.₅As": {"under the valence edge": ["HSE06", "TASK", "r²SCAN"], "in the gap": ["HISS"]}, "in_HSE06": {"both_charges_can_be_the_lowest": false, "mass_weighted_distortion_angstrom_root_u": 7.3, "from the edges of In₀.₅Ga₀.₅As, eV": {"over_valence": -0.04, "under_conduction": 0.56}, "from the edges of InP, eV": {"over_valence": 0.42, "under_conduction": 0.9}, "at the fixed atoms of charge +3": {"vertical_level_eV": 0.41, "relaxation_energy_eV": 0.45}, "eV in a cell of twice the area": -0.03}}, {"charges": "+3/+1", "eV": {"HSE06": -0.24, "HISS": -0.05, "TASK": -0.48, "r²SCAN": -0.49}, "against In₀.₅Ga₀.₅As": {"under the valence edge": ["HSE06", "HISS", "TASK", "r²SCAN"]}, "in_HSE06": {"both_charges_can_be_the_lowest": true, "mass_weighted_distortion_angstrom_root_u": 17.5, "from the edges of In₀.₅Ga₀.₅As, eV": {"over_valence": -0.24, "under_conduction": 0.75}, "from the edges of InP, eV": {"over_valence": 0.22, "under_conduction": 1.1}, "eV in a cell of twice the area": -0.23}}, {"charges": "+2/+1", "eV": {"HSE06": -0.44, "HISS": -0.21, "TASK": -0.72, "r²SCAN": -0.66}, "against In₀.₅Ga₀.₅As": {"under the valence edge": ["HSE06", "HISS", "TASK", "r²SCAN"]}, "in_HSE06": {"both_charges_can_be_the_lowest": false, "mass_weighted_distortion_angstrom_root_u": 11.8, "from the edges of In₀.₅Ga₀.₅As, eV": {"over_valence": -0.44, "under_conduction": 0.95}, "from the edges of InP, eV": {"over_valence": 0.03, "under_conduction": 1.3}, "at the fixed atoms of charge +2": {"vertical_level_eV": 0.23, "relaxation_energy_eV": 0.67}, "eV in a cell of twice the area": -0.42}}, {"charges": "+1/0", "eV": {"HSE06": 0.69, "HISS": 0.9, "TASK": 0.54, "r²SCAN": 0.41}, "against In₀.₅Ga₀.₅As": {"over the conduction edge": ["HSE06", "HISS", "r²SCAN"], "in the gap": ["TASK"]}, "in_HSE06": {"both_charges_can_be_the_lowest": false, "note": "The two charges differ in their bonds, so the distortion and any relaxation energy include that rebonding, which may have a barrier.", "from the edges of In₀.₅Ga₀.₅As, eV": {"over_valence": 0.69, "under_conduction": -0.17}, "from the edges of InP, eV": {"over_valence": 1.15, "under_conduction": 0.17}, "at the fixed atoms of charge +1": {"vertical_level_eV": 1.11, "relaxation_energy_eV": 0.42}, "at the fixed atoms of charge 0": {"vertical_level_eV": 0.36, "relaxation_energy_eV": 0.33}, "eV in a cell of twice the area": 0.72}}, {"charges": "+1/−1", "eV": {"HSE06": 0.59, "HISS": 0.82, "TASK": 0.45, "r²SCAN": 0.34}, "against In₀.₅Ga₀.₅As": {"over the conduction edge": ["HSE06", "r²SCAN"], "in the gap": ["HISS", "TASK"]}, "in_HSE06": {"both_charges_can_be_the_lowest": true, "mass_weighted_distortion_angstrom_root_u": 17.5, "note": "The two charges differ in their bonds, so the distortion and any relaxation energy include that rebonding, which may have a barrier.", "from the edges of In₀.₅Ga₀.₅As, eV": {"over_valence": 0.59, "under_conduction": -0.08}, "from the edges of InP, eV": {"over_valence": 1.05, "under_conduction": 0.27}, "eV in a cell of twice the area": 0.57}}, {"charges": "0/−1", "eV": {"HSE06": 0.49, "HISS": 0.75, "TASK": 0.36, "r²SCAN": 0.26}, "against In₀.₅Ga₀.₅As": {"in the gap": ["HSE06", "HISS", "TASK"], "over the conduction edge": ["r²SCAN"]}, "in_HSE06": {"both_charges_can_be_the_lowest": false, "mass_weighted_distortion_angstrom_root_u": 15.0, "note": "The two charges differ in their bonds, so the distortion and any relaxation energy include that rebonding, which may have a barrier.", "from the edges of In₀.₅Ga₀.₅As, eV": {"over_valence": 0.49, "under_conduction": 0.02}, "from the edges of InP, eV": {"over_valence": 0.96, "under_conduction": 0.36}, "at the fixed atoms of charge 0": {"vertical_level_eV": 1.07, "relaxation_energy_eV": 0.57}, "at the fixed atoms of charge −1": {"vertical_level_eV": 0.1, "relaxation_energy_eV": 0.4}, "eV in a cell of twice the area": 0.41}}], "U = E(q+1) + E(q−1) − 2E(q), in eV, by q": {"+2": {"HSE06": -0.39, "HISS": -0.31, "TASK": -0.47, "r²SCAN": -0.35}, "+1": {"HSE06": 1.12, "HISS": 1.1, "TASK": 1.25, "r²SCAN": 1.07}, "0": {"HSE06": -0.19, "HISS": -0.15, "TASK": -0.18, "r²SCAN": -0.15}, "−1": {"r²SCAN": 0.81}}, "charge_states": [{"charge": "+3", "formation_energy_eV": {"HSE06": 2.85, "HISS": 2.72, "r²SCAN": 3.53}, "in_HSE06": {"net_spin_moment_mu_B": 0, "atoms": [{"atom": "In122", "bonds_angstrom": {"P114": 2.479, "P120": 2.479, "P136": 2.487}, "bond_angles_degrees": [117.1, 119.0, 119.3], "iao_charge": 0.43, "iao_charge_in_the_clean_stack": 0.31}, {"atom": "In137", "bonds_angstrom": {"P152": 2.48, "P145": 2.481, "P135": 2.492}, "bond_angles_degrees": [118.5, 118.6, 118.9], "iao_charge": 0.43, "iao_charge_in_the_clean_stack": 0.32}, {"atom": "In142", "bonds_angstrom": {"P146": 2.482, "P150": 2.483, "P134": 2.494}, "bond_angles_degrees": [118.5, 118.5, 119.0], "iao_charge": 0.43, "iao_charge_in_the_clean_stack": 0.32}, {"atom": "In125", "bonds_angstrom": {"P113": 2.486, "P118": 2.487, "P133": 2.497}, "bond_angles_degrees": [118.0, 118.3, 120.1], "iao_charge": 0.44, "iao_charge_in_the_clean_stack": 0.32}], "distances_across_the_defect_angstrom": {"In137–In142": 5.1, "In122–In125": 5.1, "In122–In137": 5.11, "In122–In142": 5.11, "In137–In125": 5.15, "In142–In125": 5.15}, "largest_move_of_a_host_atom_angstrom": {"within 5 Å": 0.59, "beyond": 0.1}, "localised_orbitals": [{"eV": 0.41, "spin": "both", "filling": 0.0, "share_on_the_near_atoms": 0.74, "largest_shares": {"In137": 0.15, "In142": 0.15, "In122": 0.12, "In125": 0.12}}, {"eV": 1.19, "spin": "both", "filling": 0.0, "share_on_the_near_atoms": 0.55, "largest_shares": {"In125": 0.17, "In122": 0.12, "P133": 0.04, "In123": 0.03}}, {"eV": 1.37, "spin": "both", "filling": 0.0, "share_on_the_near_atoms": 0.45, "largest_shares": {"In125": 0.11, "In122": 0.07, "In142": 0.06, "In137": 0.04}}], "included_correction_for_periodic_images_eV": 0.33, "near_atoms_angstrom": {"In122": [-1.81, -1.81, -1.79], "In125": [1.8, 1.8, -1.84], "In137": [-1.81, 1.79, 1.83], "In142": [1.79, -1.81, 1.84], "P133": [2.96, 2.96, 0.04], "P114": [0.03, -2.96, -2.99], "P135": [-2.99, 2.96, -0.02], "P134": [2.96, -2.99, -0.02], "P120": [-2.98, 0.02, -2.99], "P145": [0.03, 2.97, 3.0], "P118": [2.98, -0.06, -2.99], "P150": [2.97, 0.03, 3.0], "P152": [-2.99, -0.05, 3.01], "P113": [-0.05, 3.0, -3.0], "P136": [-3.0, -3.0, 0.05], "P146": [-0.05, -2.99, 3.01], "In110": [1.46, -1.47, -4.54]}}, "change of HSE06's formation energy in a cell of twice the area, eV": 0.0}, {"charge": "+2", "formation_energy_eV": {"HSE06": 2.81, "HISS": 2.82, "r²SCAN": 3.22}, "in_HSE06": {"net_spin_moment_mu_B": 1, "atoms": [{"atom": "In122", "bonds_angstrom": {"P120": 2.501, "P136": 2.501, "P114": 2.503}, "bond_angles_degrees": [113.7, 116.0, 116.1], "iao_charge": 0.35, "iao_charge_in_the_clean_stack": 0.31}, {"atom": "In137", "bonds_angstrom": {"P152": 2.514, "P145": 2.518, "P135": 2.528}, "bond_angles_degrees": [112.8, 113.2, 113.7], "iao_charge": 0.29, "iao_charge_in_the_clean_stack": 0.32}, {"atom": "In142", "bonds_angstrom": {"P146": 2.507, "P150": 2.511, "P134": 2.523}, "bond_angles_degrees": [113.8, 114.2, 115.1], "iao_charge": 0.32, "iao_charge_in_the_clean_stack": 0.32}, {"atom": "In125", "bonds_angstrom": {"P113": 2.502, "P118": 2.503, "P133": 2.504}, "bond_angles_degrees": [116.2, 116.3, 117.6], "iao_charge": 0.38, "iao_charge_in_the_clean_stack": 0.32}], "distances_across_the_defect_angstrom": {"In137–In142": 4.48, "In122–In137": 4.54, "In122–In142": 4.61, "In137–In125": 4.66, "In142–In125": 4.71, "In122–In125": 4.75}, "largest_move_of_a_host_atom_angstrom": {"within 5 Å": 0.39, "beyond": 0.06}, "hirshfeld_spins": {"In137": 0.21, "In142": 0.17, "In122": 0.12, "In125": 0.09}, "hyperfine_couplings_MHz": [{"atom": "In137", "isotope": "In-115", "isotropic": 336.5, "principal_values": [280.9, 281.7, 446.8]}, {"atom": "In142", "isotope": "In-115", "isotropic": 204.8, "principal_values": [159.9, 160.7, 293.8]}, {"atom": "In122", "isotope": "In-115", "isotropic": 44.8, "principal_values": [16.2, 16.7, 101.3]}, {"atom": "In125", "isotope": "In-115", "isotropic": 16.8, "principal_values": [-2.8, -2.5, 55.5]}], "localised_orbitals": [{"eV": -0.52, "spin": "up", "filling": 1.0, "share_on_the_near_atoms": 0.66, "largest_shares": {"In137": 0.15, "In142": 0.13, "In122": 0.09, "In125": 0.07}}, {"eV": 0.2, "spin": "down", "filling": 0.0, "share_on_the_near_atoms": 0.77, "largest_shares": {"In137": 0.17, "In142": 0.15, "In122": 0.12, "In125": 0.1}}, {"eV": 1.03, "spin": "up", "filling": 0.0, "share_on_the_near_atoms": 0.6, "largest_shares": {"In122": 0.2, "In125": 0.15, "P136": 0.05, "P133": 0.04}}, {"eV": 1.13, "spin": "up", "filling": 0.0, "share_on_the_near_atoms": 0.67, "largest_shares": {"In125": 0.16, "In137": 0.12, "In122": 0.11, "P118": 0.04}}], "included_correction_for_periodic_images_eV": 0.15, "near_atoms_angstrom": {"In137": [-1.58, 1.55, 1.6], "In142": [1.59, -1.62, 1.64], "In122": [-1.67, -1.66, -1.62], "In125": [1.69, 1.69, -1.71], "P135": [-2.96, 2.93, -0.01], "P114": [0.02, -2.94, -2.95], "P145": [0.02, 2.94, 2.96], "P134": [2.94, -2.96, -0.01], "P133": [2.96, 2.96, 0.04], "P120": [-2.96, 0.01, -2.96], "P150": [2.95, 0.02, 2.97], "P118": [2.97, -0.06, -2.96], "P152": [-2.97, -0.04, 2.97], "P113": [-0.04, 2.99, -2.97], "P146": [-0.04, -2.98, 2.98], "P136": [-2.99, -2.99, 0.05], "In110": [1.46, -1.47, -4.5]}}, "change of HSE06's formation energy in a cell of twice the area, eV": 0.02}, {"charge": "+1", "formation_energy_eV": {"HSE06": 2.37, "HISS": 2.61, "r²SCAN": 2.56}, "in_HSE06": {"net_spin_moment_mu_B": 0, "atoms": [{"atom": "In122", "bonds_angstrom": {"P136": 2.591, "P120": 2.597, "P114": 2.651}, "bond_angles_degrees": [98.3, 99.7, 104.3], "iao_charge": 0.17, "iao_charge_in_the_clean_stack": 0.31}, {"atom": "In137", "bonds_angstrom": {"P152": 2.583, "P135": 2.596, "P145": 2.646}, "bond_angles_degrees": [99.6, 100.3, 105.4], "iao_charge": 0.17, "iao_charge_in_the_clean_stack": 0.32}, {"atom": "In142", "bonds_angstrom": {"P146": 2.496, "P150": 2.505, "P134": 2.508}, "bond_angles_degrees": [114.0, 116.3, 116.6], "iao_charge": 0.37, "iao_charge_in_the_clean_stack": 0.32}, {"atom": "In125", "bonds_angstrom": {"P113": 2.497, "P118": 2.499, "P133": 2.502}, "bond_angles_degrees": [115.8, 117.0, 119.0], "iao_charge": 0.41, "iao_charge_in_the_clean_stack": 0.32}], "distances_across_the_defect_angstrom": {"In122–In137": 3.29, "In122–In142": 4.14, "In137–In142": 4.19, "In122–In125": 4.29, "In137–In125": 4.32, "In142–In125": 4.85}, "largest_move_of_a_host_atom_angstrom": {"within 5 Å": 0.46, "beyond": 0.15}, "localised_orbitals": [{"eV": 1.08, "spin": "both", "filling": 0.0, "share_on_the_near_atoms": 0.6, "largest_shares": {"In125": 0.15, "In122": 0.12, "In142": 0.06, "In137": 0.06}}, {"eV": 1.27, "spin": "both", "filling": 0.0, "share_on_the_near_atoms": 0.62, "largest_shares": {"In137": 0.13, "In125": 0.13, "In122": 0.11, "P152": 0.04}}, {"eV": 1.36, "spin": "both", "filling": 0.0, "share_on_the_near_atoms": 0.69, "largest_shares": {"In142": 0.28, "In137": 0.07, "P134": 0.06, "P146": 0.06}}], "included_correction_for_periodic_images_eV": 0.04, "near_atoms_angstrom": {"In122": [-1.38, -1.18, -1.13], "In137": [-1.41, 1.15, 1.19], "In142": [1.62, -1.7, 1.68], "In125": [1.7, 1.74, -1.75], "P114": [-0.06, -2.77, -2.78], "P145": [-0.06, 2.77, 2.8], "P120": [-2.91, -0.01, -2.87], "P135": [-2.93, 2.88, 0.0], "P136": [-2.93, -2.92, 0.01], "P152": [-2.93, -0.03, 2.91], "P150": [2.95, 0.0, 2.95], "P118": [2.98, -0.04, -2.96], "P134": [2.96, -2.98, -0.02], "P133": [2.97, 2.96, 0.03], "P113": [-0.05, 3.02, -2.98], "P146": [-0.05, -3.01, 2.98], "In110": [1.42, -1.48, -4.42]}}, "change of HSE06's formation energy in a cell of twice the area, eV": 0.03, "higher_forms_without_the_electronic_search": {"r²SCAN": [{"eV_higher": 0.05, "net_spin_moment_mu_B": 0}]}}, {"charge": "0", "formation_energy_eV": {"HSE06": 3.06, "HISS": 3.51, "r²SCAN": 2.97}, "in_HSE06": {"net_spin_moment_mu_B": 1, "atoms": [{"atom": "In122", "bonds_angstrom": {"P136": 2.582, "P120": 2.591, "P114": 2.661, "In137": 3.191}, "bond_angles_degrees": [98.5, 99.1, 100.2, 102.0, 106.8, 146.2], "iao_charge": 0.17, "iao_charge_in_the_clean_stack": 0.31}, {"atom": "In137", "bonds_angstrom": {"P135": 2.604, "P152": 2.63, "P145": 2.691, "In122": 3.191}, "bond_angles_degrees": [96.5, 97.7, 98.1, 100.5, 102.9, 153.4], "iao_charge": 0.17, "iao_charge_in_the_clean_stack": 0.32}, {"atom": "In142", "bonds_angstrom": {"P134": 2.501, "P150": 2.503, "P146": 2.508}, "bond_angles_degrees": [115.4, 115.6, 116.5], "iao_charge": 0.39, "iao_charge_in_the_clean_stack": 0.32}, {"atom": "In125", "bonds_angstrom": {"P133": 2.573, "P113": 2.6, "P118": 2.606}, "bond_angles_degrees": [105.2, 105.6, 107.0], "iao_charge": 0.16, "iao_charge_in_the_clean_stack": 0.32}], "distances_across_the_defect_angstrom": {"In122–In137": 3.19, "In137–In125": 3.64, "In122–In125": 3.87, "In137–In142": 4.16, "In122–In142": 4.23, "In142–In125": 4.33}, "new_bonds_angstrom": {"In122–In137": 3.19}, "largest_move_of_a_host_atom_angstrom": {"within 5 Å": 0.56, "beyond": 0.18}, "hirshfeld_spins": {"In125": 0.31, "In122": 0.12, "P133": 0.06, "In137": 0.05}, "hyperfine_couplings_MHz": [{"atom": "In125", "isotope": "In-115", "isotropic": 3291.8, "principal_values": [3206.8, 3210.0, 3458.5]}, {"atom": "In122", "isotope": "In-115", "isotropic": 1389.5, "principal_values": [1357.2, 1366.8, 1444.7]}, {"atom": "P133", "isotope": "P-31", "isotropic": 205.9, "principal_values": [186.8, 190.7, 240.1]}, {"atom": "P113", "isotope": "P-31", "isotropic": 126.0, "principal_values": [111.1, 113.2, 153.9]}], "localised_orbitals": [{"eV": 0.39, "spin": "up", "filling": 1.0, "share_on_the_near_atoms": 0.71, "largest_shares": {"In125": 0.25, "In122": 0.11, "P133": 0.06, "In137": 0.06}}, {"eV": 1.08, "spin": "down", "filling": 0.0, "share_on_the_near_atoms": 0.63, "largest_shares": {"In125": 0.2, "In122": 0.11, "In137": 0.05, "P133": 0.05}}, {"eV": 1.35, "spin": "up", "filling": 0.0, "share_on_the_near_atoms": 0.58, "largest_shares": {"In122": 0.11, "In137": 0.11, "In142": 0.09, "In125": 0.05}}, {"eV": 1.43, "spin": "down", "filling": 0.0, "share_on_the_near_atoms": 0.54, "largest_shares": {"In142": 0.09, "In122": 0.09, "In137": 0.08, "In125": 0.08}}], "included_correction_for_periodic_images_eV": 0.0, "near_atoms_angstrom": {"In137": [-1.35, 1.11, 1.07], "In122": [-1.46, -1.2, -1.13], "In125": [1.37, 1.43, -1.33], "In142": [1.67, -1.69, 1.66], "P145": [-0.06, 2.76, 2.76], "P114": [-0.07, -2.76, -2.77], "P152": [-2.9, -0.01, 2.87], "P118": [2.91, 0.01, -2.88], "P135": [-2.92, 2.88, -0.02], "P120": [-2.93, 0.0, -2.9], "P113": [0.0, 2.97, -2.92], "P133": [2.96, 2.95, 0.0], "P136": [-2.96, -2.96, 0.01], "P150": [2.98, 0.01, 2.95], "P146": [-0.04, -3.0, 2.95], "P134": [2.98, -2.99, -0.03], "In110": [1.45, -1.45, -4.37]}}, "change of HSE06's formation energy in a cell of twice the area, eV": 0.07, "higher_forms_without_the_electronic_search": {"r²SCAN": [{"eV_higher": 0.11, "net_spin_moment_mu_B": 1}]}}, {"charge": "−1", "formation_energy_eV": {"HSE06": 3.55, "HISS": 4.26, "r²SCAN": 3.24}, "in_HSE06": {"net_spin_moment_mu_B": 0, "atoms": [{"atom": "In122", "bonds_angstrom": {"P136": 2.57, "P114": 2.585, "P120": 2.747, "In142": 3.074}, "bond_angles_degrees": [96.0, 96.8, 101.5, 102.8, 108.5, 147.8], "iao_charge": 0.16, "iao_charge_in_the_clean_stack": 0.31}, {"atom": "In137", "bonds_angstrom": {"P145": 2.576, "P135": 2.58, "P152": 2.753, "In125": 3.086}, "bond_angles_degrees": [96.3, 97.4, 101.3, 101.8, 108.6, 148.1], "iao_charge": 0.19, "iao_charge_in_the_clean_stack": 0.32}, {"atom": "In142", "bonds_angstrom": {"P146": 2.573, "P134": 2.581, "P150": 2.747, "In122": 3.074}, "bond_angles_degrees": [96.7, 98.2, 101.1, 101.8, 108.9, 147.2], "iao_charge": 0.19, "iao_charge_in_the_clean_stack": 0.32}, {"atom": "In125", "bonds_angstrom": {"P133": 2.573, "P113": 2.593, "P118": 2.756, "In137": 3.086}, "bond_angles_degrees": [97.2, 98.5, 101.2, 102.0, 108.8, 146.2], "iao_charge": 0.17, "iao_charge_in_the_clean_stack": 0.32}], "distances_across_the_defect_angstrom": {"In122–In142": 3.07, "In137–In125": 3.09, "In122–In137": 3.81, "In137–In142": 3.83, "In142–In125": 3.87, "In122–In125": 3.88}, "new_bonds_angstrom": {"In122–In142": 3.07, "In125–In137": 3.09}, "largest_move_of_a_host_atom_angstrom": {"within 5 Å": 0.57, "beyond": 0.2}, "localised_orbitals": [{"eV": 0.14, "spin": "both", "filling": 1.0, "share_on_the_near_atoms": 0.69, "largest_shares": {"In125": 0.1, "In122": 0.1, "In142": 0.08, "In137": 0.08}}], "included_correction_for_periodic_images_eV": 0.02, "near_atoms_angstrom": {"In137": [-1.09, 1.57, 1.09], "In122": [-1.11, -1.59, -1.04], "In125": [1.1, 1.59, -1.09], "In142": [1.08, -1.6, 1.11], "P118": [2.74, 0.07, -2.71], "P120": [-2.74, -0.12, -2.71], "P150": [2.73, -0.12, 2.72], "P152": [-2.74, 0.1, 2.72], "P114": [0.0, -2.98, -2.92], "P135": [-2.95, 2.96, -0.02], "P145": [0.02, 2.99, 2.93], "P134": [2.93, -3.0, -0.02], "P133": [2.95, 2.99, 0.03], "P113": [-0.04, 3.02, -2.93], "P146": [-0.04, -3.02, 2.95], "P136": [-2.97, -3.01, 0.02], "In110": [1.47, -1.45, -4.33]}}, "change of HSE06's formation energy in a cell of twice the area, eV": -0.01, "higher_forms_without_the_electronic_search": {"r²SCAN": [{"eV_higher": 0.15, "net_spin_moment_mu_B": 0, "new_bonds_angstrom": {"In122–In125": 3.1, "In137–In142": 3.14}}]}}], "to_add_to_HSE06's_formation_energies_eV": {"with P from InP that is in equilibrium with the element In": -0.67}, "HSE06's levels beyond that range, without the electronic search, eV": {"−1/−2": 1.38, "−1/−3": 1.34}, "charges_tried_and_not_held": {"r²SCAN": {"−4": "an electron lay in the stack's own empty states, wholly or in part"}}, "agreement_of_the_functionals": {"formation_energies_of_one_sign": "5 of 5"}, "run_times": ["r²SCAN relaxation in our DFT code, 21 runs (191 to 192 atoms): 85 to 692 s each on 16 vCPUs (AMD EPYC, Intel Xeon, Intel Xeon Platinum 8488C).", "search of the defect's forms with the learned potential PET-MAD, 2 runs (191 atoms): 258 to 272 s each on 16 vCPUs (AMD EPYC).", "r²SCAN single point with a search for lower states in our DFT code, 8 runs (191 to 192 atoms): 127 to 345 s each on 32 vCPUs (AMD EPYC, Intel Xeon).", "r²SCAN rough single points on the proposed forms in our DFT code, 6 runs (191 atoms): 140 to 292 s each on 16 vCPUs (AMD EPYC, Intel Xeon).", "r²SCAN relaxation in our DFT code, 19 runs (191 atoms): 185 to 819 s each on 32 vCPUs (AMD EPYC, AMD EPYC 9755, Intel Xeon).", "r²SCAN relaxation in our DFT code, 6 runs (191 atoms): 19 to 34 s each on one H100.", "relaxations with a learned potential, and not DFT, 14 runs (191 atoms): 4 to 13 s each on one shared H100.", "HSE06 relaxation in our DFT code, 12 runs (191 to 192 atoms): 263 to 2,483 s each on 32 vCPUs (AMD EPYC, AMD EPYC 9755, Intel Xeon).", "HSE06 single point with a search for lower states in our DFT code (192 atoms): 58 s on one H200.", "HSE06 single point with a search for lower states in our DFT code, 11 runs (191 atoms): 57 to 71 s each on one H100.", "HISS single point with a search for lower states in our DFT code, 6 runs (191 to 192 atoms): 73 to 103 s each on one H100.", "TASK single point with a search for lower states in our DFT code, 5 runs (191 atoms): 19 to 30 s each on one H100.", "TASK single point with a search for lower states in our DFT code (192 atoms): 143 s on 32 vCPUs (AMD EPYC).", "HSE06 relaxation in our DFT code, 6 runs (383 to 384 atoms): 62 to 376 s each on one H100."]}